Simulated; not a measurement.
{"formula": "Ca4PrO(BO3)3", "space_group": "Cm", "property": "second-order optical susceptibility", "method": {"name": "r²SCAN perturbation theory to third order, for the electrons at low frequency with the ions held", "program": "Our DFT code, with our own scripts for the figures over directions", "known_error": "In our tests on 17 crystals with gaps over 1.5 eV in r²SCAN, a main entry was typically 15% from the one measured with infrared light and at worst 3 times it, in NaNO₂, and small entries were far rougher."}, "notes": ["The response has local fields but no excitons, and keeps r²SCAN's own gap, which is about 5.0 eV on its k-mesh, though a mesh can miss the band edges.", "d is half of χ⁽²⁾, in Voigt's notation with x along a, y along b and z normal to both. Symmetry, and Kleinman's at low frequency, gives the entries that aren't listed, and all change sign in the inverted crystal.", "A powder's d is Kurtz and Perry's root mean square over orientations, which ignores phase matching. The largest d is a size, without its sign.", "The tests that give the known error had no compound of Pr.", "The remaining notes are on the crystal's structure and ground state.", "Pr is calculated as trivalent, with its 4f electrons held in the core, so their moment and levels are left out. Its PAW file is pslibrary's, regenerated with an added f projector that was set by agreement with VASP.", "Pr's filled 4f level can really lie above the anions' bands, and narrow the gap greatly.", "The gap in r²SCAN is usually too narrow, unless a real 4f level lies inside it."], "caution": "Some of these results are doubtful; see the notes after them.", "structure": {"cell": {"a": 8.139, "b": 16.001, "c": 3.617, "beta": 101.4}, "sites": [["Ca", "4b", 0, 0.1139, 0], ["Ca", "4b", 0.1275, 0.3184, 0.336], ["Pr", "2a", 0.3548, 0, 0.6662], ["B", "2a", 0.7399, 0, 0.3753], ["B", "4b", 0.3122, 0.1953, 0.7572], ["O", "2a", 0.1744, 0, 0.0841], ["O", "2a", 0.5671, 0, 0.277], ["O", "4b", 0.1587, 0.8308, 0.5583], ["O", "4b", 0.325, 0.4251, 0.4242], ["O", "4b", 0.3237, 0.27, 0.9473], ["O", "4b", 0.4537, 0.1467, 0.7606]], "relaxed_in": "r²SCAN", "starting_structure": "a measured one from the Crystallography Open Database"}, "values": {"powder_d_pm_per_V": 1.6, "largest_d_with_pump_and_harmonic_polarised_alike_pm_per_V": 2.34, "light_polarised_for_that_d": "at θ = 33° from z and φ = 0° from x", "d_pm_per_V": {"d12": 1.83, "d13": -1.32, "d32": 1.3, "d33": -0.94, "d31": -0.32, "d11": -0.22}, "refractive_indices_for_light_polarised": {"at θ = 27° from z and φ = 180° from x": 1.727, "along b": 1.752, "at θ = 63° from z and φ = 0° from x": 1.76}, "miller_ratio_pm_per_V": 0.186}, "ground_state": {"method": "r²SCAN", "program": "our DFT code", "energy_above_hull_meV_per_atom": 0, "magnetic_order_without_4f_moments": "none"}, "notes_on_the_results": {"notes": ["Miller's ratio is the powder's d over the cube of the mean linear susceptibility. The run bounds its own numerical error at 0.05 pm/V in an entry of d.", "A polar vibration, at 22i cm⁻¹, is too near zero to tell whether the crystal would distort."]}, "run_times": {"this_property": ["Our DFT code, r²SCAN DFPT Raman tensors and χ⁽²⁾ with their ground state (18 atoms, 20 k-points, 24-point k-mesh for the field's response in a reduced basis): 8.5 min on 16 vCPUs (AMD EPYC)."]}}